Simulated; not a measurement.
{"formula": "ZrRh", "space_group": "Pnma", "property": "electric field gradients and quadrupole couplings", "method": {"name": "r²SCAN", "program": "dft", "known_error": "In our tests on 74 crystals, 83 quadrupole couplings of various elements lay typically 10% from the measured ones, and within 25% four times in five, though small ones can be far off."}, "notes": ["The gradients are for atoms at rest. Vzz is the tensor's principal value of largest size. A coupling is the size of eQVzz/h, for the isotope's tabulated quadrupole moment Q (Stone, IAEA, INDC(NDS)-0833, 2021)."], "caution": "Some of these results are doubtful; see the notes after them.", "structure": {"cell": {"a": 6.147, "b": 4.474, "c": 5.261}, "sites": [["Zr", "4c", 0.1763, 0.25, 0.141], ["Rh", "4c", 0.0466, 0.25, 0.6701]], "relaxed_in": "r²SCAN", "starting_structure": "a calculated one from the Materials Project"}, "values": {"sites": {"Zr": {"Vzz_1e21_V_per_m2": 7.28, "asymmetry": 0.0, "Vzz_axis": "at 36° to its shortest bond (to Rh)", "isotope": "91Zr", "quadrupole_coupling_size_MHz": 31.0, "highest_NQR_line_MHz": 9.29}, "Rh": {"Vzz_1e21_V_per_m2": -5.51, "asymmetry": 0.6}}}, "ground_state": {"method": "r²SCAN", "program": "dft", "energy_above_hull_meV_per_atom": 0, "magnetic_order": "none"}, "notes_on_the_results": {"notes": ["At Rh, a coarser mesh of k-points may change the gradient by up to a quarter, or by 0.04 × 10²¹ V/m² where it is small."]}, "run_times": {"this_property": ["r²SCAN single point with electric field gradients, 2 runs (8 atoms): 11 s (2,574 k-points) and 15 s (1,260 k-points) on 16 vCPUs."]}}